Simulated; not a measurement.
{"formula": "Sr2MgS3", "space_group": "P-3m1", "property": "refractive index and optical absorption", "method": {"name": "r²SCAN by independent particles, moved to HSE06's gap, without excitons, local fields, phonons or spin–orbit coupling", "program": "dft", "known_error": "In our tests on 54 crystals with direct gaps over 1.2 eV, it missed the refractive index measured below the gap by 3% on average, while Abbe numbers were about a quarter too high, and absorption near the edge was often only half the measured."}, "notes": ["The onsets share the error of HSE06's gap. In our tests on 150 semiconductors to which it gave 1 to 4 eV, HSE06 missed the measured gap by 0.3 eV on average, and was up to about 1 eV too narrow in ionic ones.", "Coordinates of k are in the reciprocal axes of the conventional cell.", "The remaining notes are on the crystal's structure and ground state.", "The gap in r²SCAN is typically 20 to 30% too narrow, by our tests."], "structure": {"cell": {"a": 4.078, "c": 10.008}, "sites": [["Sr", "2d", "1/3", "2/3", 0.3197], ["Mg", "1a", 0, 0, 0], ["S", "1b", 0, 0, 0.5], ["S", "2d", "1/3", "2/3", 0.8612]], "relaxed_in": "r²SCAN", "starting_structure": "a calculated one from the Open Quantum Materials Database"}, "values": {"refractive_index_at_long_wavelengths": 2.15, "electronic_permittivity": 4.63, "refractive_index_at_589_nm": 2.24, "refractive_index_at_589_nm_by_polarisation": {"across c": 2.23, "along c": 2.24}, "birefringence_at_long_wavelengths": 0.003, "birefringence_at_589_nm": 0.005, "abbe_number": 19, "onset_of_direct_absorption_at_1_per_μm_eV": 4.08, "onset_above_band_gap_eV": 0.61, "onset_of_direct_absorption_at_10_per_μm_eV": 4.23, "direct_absorption_at_589_nm_per_μm": 0, "efficiency_of_an_ideal_solar_cell_0.5_μm_thick_by_direct_absorption_percent": 0.0}, "ground_state": {"method": "r²SCAN", "program": "dft", "energy_above_hull_meV_per_atom": 71, "magnetic_order": "none"}, "notes_on_the_results": {"notes": ["Every transition is moved up by 0.43 eV, which makes the least direct gap 4.08 eV, as in HSE06. The band gap in HSE06 is 3.47 eV, and without phonons nothing is absorbed between the two.", "The transition across r²SCAN's least direct gap, at a point near k = (0.03, 0.47, 0.06), is weak: its Kane energy 2|p|²/m is 0.61 eV, as a mean over polarisations (0.42 across c and 1.0 along c). The first transition at that point whose mean Kane energy is 1 eV or more lies 0.18 eV higher.", "Up to 11 eV, the mean ε₂, smoothed by 0.1 eV, has peaks of 8.2 at 7.1 eV and 7.2 at 8.4 eV."]}, "run_times": {"this_property": ["HSE06 single point with band energies (6 atoms, 72 k-points, bands at 1 k-point): 10 s on 16 vCPUs (Intel Xeon).", "r²SCAN single point with independent-particle optics (6 atoms, 144 k-points, 62 bands, k·p interpolation between the k-points): 37 s on 4 vCPUs (Intel Xeon).", "r²SCAN single point with independent-particle optics (6 atoms, 144 k-points, 1 k-point for the optics, 25 empty bands): 13 s on 4 vCPUs (Intel Xeon).", "Together these used 6.0 vCPU-minutes."]}}